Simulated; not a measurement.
{"formula": "CuMg2V2O8", "space_group": "P2_1/c", "property": "surface energy and band edges", "of": {"face": "(0 1 0)", "terminations": ["CuO2 (out of CuO4), with V at 1.00 Å beneath it as cut", "2 O (out of CuO4), with V at 0.99 Å, 2 O at 1.88 Å, 2 Mg at 2.01 Å, 2 O at 2.14 Å, V at 3.03 Å, CuO4 at 4.04 Å and V at 5.05 Å beneath it as cut"]}, "method": {"name": "r²SCAN on a slab", "program": "dft"}, "notes": ["The cut shares one plane's atoms unevenly between the two sides, and a face that ends in a whole plane can have very different values.", "The cut breaks 11.3 Mg–O (2.07 to 2.08 Å) and 8.5 Cu–O (1.94 to 2.38 Å) bonds per nm², for the two new faces together.", "The slab's two sides differ, so its energy and stress are their means, and any pair of numbers is in the order of the terminations.", "The slab is bare and stoichiometric. A learned potential (PET-OMat) chose its cut.", "The remaining notes are on the crystal's structure and ground state.", "r²SCAN can choose the wrong magnetic order, or give one to a crystal that really has none."], "caution": "Some of these results are doubtful; see the notes after them.", "structure": {"cell": {"a": 6.388, "b": 8.12, "c": 6.162, "beta": 115.99}, "sites": [["Cu", "2a", 0, 0, 0], ["Mg", "4e", 0.2709, 0.2492, 0.3836], ["V", "4e", 0.2425, 0.6248, 0.1375], ["O", "4e", 0.0059, 0.2385, 0.0019], ["O", "4e", 0.225, 0.5025, 0.3571], ["O", "4e", 0.2461, 0.5029, 0.923], ["O", "4e", 0.4999, 0.2295, 0.2402]], "relaxed_in": "r²SCAN", "starting_structure": "a calculated one from the Materials Project", "slab": {"atoms": 78, "thickness_A": 24.4, "surface_cell": {"a": 6.16, "b": 6.39, "gamma": 116.0}}}, "values": {"mean_surface_energy_J_per_m2": null, "ionisation_energy_eV": null, "electron_affinity_eV": null}, "ground_state": {"method": "r²SCAN", "program": "dft", "energy_above_hull_meV_per_atom": 8, "magnetic_order": "ferromagnetic", "kind_of_order_is_decided_in_this_method": false}, "notes_on_the_results": {"notes": ["As cut, the slab has an electric field inside, from a polar cut or from charge that passes between its sides, and it wasn't relaxed. Another termination of this face needn't have one. Such a field tilts a slab's levels, and makes its energy depend on its thickness. So its figures are unreliable, and none is given as a value.", "The remaining notes are on the crystal's structure and ground state.", "The magnetic order is undecided, since the lowest states are too close to rank with confidence.", "Without a U, the gap in r²SCAN of a compound with moments on an open d shell can be several times too narrow."], "on_the_method": {"known_error": "None applies, since it gives no value."}}, "run_times": {"this_property": ["The learned potential PET-OMat, first guess at the structure, which DFT may not use (26 atoms): 9 s on 4 vCPUs (Intel Xeon).", "The learned potential PET-OMat, screening and relaxations of candidate slabs, 5 runs: from 1.7 min (at most 96 atoms, 1 face) to 13 min (at most 200 atoms, 7 faces) on 16 vCPUs (AMD EPYC), summing to 26 min.", "r²SCAN relaxation in a fixed cell, 6 runs (spin-polarised, cell with vacuum): from 48 s (52 atoms, 6 k-points, 6 steps) to 6.6 min (156 atoms, 9 k-points, 8 steps) on 16 vCPUs (AMD EPYC), summing to 15 min.", "r²SCAN single point, 16 runs (spin-polarised): from 14 s (26 atoms, 48 k-points) to 12 min (78 atoms, 81 k-points, cell with vacuum) on 16 vCPUs, summing to 34 min.", "r²SCAN single point with band energies, 3 runs (spin-polarised, cell with vacuum): from 2.9 min (78 atoms, 20 k-points, bands at 16 k-points) to 9.4 min (156 atoms, 12 k-points, bands at 14 k-points) on 16 vCPUs (AMD EPYC), summing to 15 min.", "r²SCAN single point with band energies (26 atoms, 32 k-points, bands at 1 k-point, spin-polarised): 26 s on 4 vCPUs (AMD EPYC).", "HSE06 single point with band energies (26 atoms, 32 k-points, bands at 3 k-points, spin-polarised): 70 s on 16 vCPUs (AMD EPYC).", "HSE06 single point, 3 runs (spin-polarised, cell with vacuum): from 3.1 min (52 atoms, 6 k-points) to 10 min (104 atoms, 4 k-points) on 16 vCPUs (AMD EPYC), summing to 17 min.", "Together these used 29 vCPU-hours.", "These runs were for 4 cuts of its faces together."]}}